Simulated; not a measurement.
{"formula": "Bi2S6O21", "space_group": "P-1", "property": "point defect", "of": {"defect": "interstitial H"}, "method": {"name": "r²SCAN+rVV10 supercell at one k-point, searched from several starting structures in PBEsol, corrected for its size, and set against HSE06's band edges", "program": "VASP 6.6.1, with our DFT code for the band edges and the permittivity, and pydefect 0.10.1 for the correction", "known_error": "Hydrogen's levels were 0.07 eV from measured ones on average in eight semiconductors, though in wide gaps it came out deep where a shallow state is also seen; formation energies were 0.5 eV off for Schottky and Frenkel pairs, nearly all in halides, and a like calculation of neutral oxygen vacancies was 0.8 eV off."}, "notes": ["Charges from +1 to −1 were calculated, in a supercell of 116 atoms whose images lie 11.7 Å apart. There, at one mean-value k-point, away from Γ, VASP relaxed eleven defect structures with PBEsol, and then, with r²SCAN+rVV10, the best at each charge that the defect held. A relaxation stops, often at its first step in the second functional, once it is predicted to gain under 4 meV more in the first or 8 meV in the second, and that gain is counted. One that runs out of steps may have up to 50 meV left. The size correction (after Kumagai and Oba) uses a static permittivity of 10.0 to 16.1 by axis.", "Only its likeliest places were calculated, so a lower one may have been missed. Only the nearest neighbours are listed, so longer bonds may be left out. In such a compound of Bi, HSE06's gap may be too wide as well as too narrow, and the levels' depths err with it. The edges' error also passes into the formation energies of charged states, and of those with a shallow or localised carrier.", "The remaining notes are on the crystal's structure and ground state.", "A crystal with this formula and space group has been made, but this one began from another, predicted structure, and needn't have the same arrangement of atoms.", "Without spin–orbit coupling, a wide gap in r²SCAN+rVV10 of an oxide of Bi is typically within about 10% of the measured edge of absorption.", "With spin–orbit coupling a gap in r²SCAN+rVV10 is usually too narrow, so it needn't be nearer the real one than the gap without."], "caution": "Some of these results are doubtful; see the notes after them.", "values": {"host_band_gap_eV": 6.02, "stable_charges": [1, -1], "transition_levels": [{"charges": "+1/-1", "above_valence_band_eV": 3.22, "below_conduction_band_eV": 2.8}], "formation_energy_with_fermi_level_at_valence_band_top_eV": {"+1": -2.31, "-1": 4.13}, "formation_energy_with_fermi_level_in_mid_gap_eV": 0.7, "growth_for_these_energies": {"favours_the_defect": "most", "chemical_potentials_from_elements_at_0_K_eV": {"H": -0.99}, "in_equilibrium_with": ["elemental S", "solid Bi₂(SO₄)₃ from the Materials Project", "solid Bi(HSO₄)₃ (structure by analogy)"]}}, "structure": {"cell": {"a": 6.54, "b": 10.185, "c": 11.474, "alpha": 91.13, "beta": 97.35, "gamma": 94.39}, "sites": [["Bi", "2i", 0.0906, 0.0944, 0.2668], ["Bi", "2i", 0.3416, 0.4136, 0.7239], ["S", "2i", 0.0838, 0.8098, 0.4493], ["S", "2i", 0.1296, 0.446, 0.2349], ["S", "2i", 0.1658, 0.1698, 0.9296], ["S", "2i", 0.2218, 0.6736, 0.9089], ["S", "2i", 0.4247, 0.0672, 0.7746], ["S", "2i", 0.4673, 0.702, 0.5419], ["O", "2i", 0.0169, 0.5118, 0.6894], ["O", "2i", -0.0118, 0.0975, 0.8615], ["O", "2i", 0.0052, 0.4216, 0.1068], ["O", "2i", 0.029, 0.7978, 0.5672], ["O", "2i", 0.0706, 0.2474, 0.6423], ["O", "2i", 0.166, 0.9414, 0.4234], ["O", "2i", 0.1878, 0.7776, 0.8245], ["O", "2i", 0.1698, 0.165, 0.0545], ["O", "2i", 0.2127, 0.3225, 0.2698], ["O", "2i", 0.2107, 0.302, 0.8885], ["O", "2i", 0.2477, 0.7121, 0.0296], ["O", "2i", 0.2681, 0.7153, 0.4406], ["O", "2i", 0.2396, 0.0076, 0.7032], ["O", "2i", 0.2905, 0.5474, 0.2191], ["O", "2i", 0.3686, 0.5831, 0.8756], ["O", "2i", 0.381, 0.6272, 0.6325], ["O", "2i", 0.4115, 0.0191, 0.2044], ["O", "2i", 0.364, 0.0869, 0.9072], ["O", "2i", 0.4058, 0.3741, 0.5253], ["O", "2i", 0.4472, 0.1668, 0.4233], ["O", "2i", 0.5107, 0.803, 0.2637]], "relaxed_in": "r²SCAN+rVV10", "starting_structure": "a calculated one from the Alexandria database"}, "ground_state": {"method": "r²SCAN+rVV10", "program": "our DFT code", "energy_above_hull_meV_per_atom": 0, "magnetic_order": "none"}, "notes_on_the_results": {"notes": ["Aligned by the mean electrostatic potential, HSE06's valence-band top lies 0.75 eV below r²SCAN+rVV10's, and its conduction-band bottom 0.34 eV above r²SCAN+rVV10's, whose gap is 4.92 eV with the supercell's settings. These values leave out spin–orbit coupling, which narrows the ground state's gap by 1.12 eV. Unless it is said below, a deep level stays put while those edges move, so its depth changes by that edge's shift.", "The level (+1/−1) takes more than one electron at once (negative U), and there the charge 0 lies 1.88 eV higher.", "At a charge of +1, it has 1 O at 1.08 Å. At a charge of −1, it has 1 S at 1.35 Å, and one S atom has moved 0.8 Å towards it.", "From H₂ gas at 1000 K and 1 bar, whatever else that would form, H⁺ costs −2.59 eV with the Fermi level at the valence-band top.", "These numbers aren't settled, and are only for information. With the Fermi level at the valence-band top, the formation energy came out at 2.79 eV at a charge of 0.", "H₂ and O₂ are taken as no richer than at 1000 K and 1 bar, and all else is at 0 K. Steam and hydrogen's other gaseous compounds are counted only as solids at 0 K, so in a crystal that hydrogen reduces easily the true formation energy is higher. With the Fermi level less than 2.31 eV above the valence-band top, or less than 1.89 eV below the conduction-band bottom, its energy is below zero, so it would form until it had pushed the Fermi level back.", "The remaining notes are on the crystal's structure and ground state.", "The crystal's relaxation moved far from the starting structure.", "The crystal's strongest bonds, judged by their lengths, formed layers before its relaxation, and now form a three-dimensional network.", "The ground state's band edges weren't searched for again with spin–orbit coupling, so its gap with that may be too wide."]}, "run_times": {"this_property": ["Our DFT code, r²SCAN single point, 2 runs (58 atoms): 14 s (16 k-points) and 39 s (60 k-points) on 16 vCPUs (AMD EPYC).", "Our DFT code, r²SCAN single point with band energies, 2 runs (58 atoms, 16 k-points): 20 s (bands at 14 k-points) and 51 s (bands at 63 k-points) on 16 vCPUs (AMD EPYC).", "Our DFT code, HSE06 single point with band energies (58 atoms, 8 k-points, bands at 1 k-point): 5.6 min on 32 vCPUs (AMD EPYC).", "Our DFT code, r²SCAN single point with band energies (58 atoms, 32 k-points, bands at 4 k-points): 27 s on 16 vCPUs (AMD EPYC).", "Our DFT code, r²SCAN DFPT Γ-point phonons, permittivity and Born charges with their ground state (58 atoms, 16 k-points, further k-points of its own for the field's response): 5.2 min on 16 vCPUs (AMD EPYC).", "pydefect, finite-size charge corrections, 11 runs: 3 to 6 s each on 4 vCPUs (AMD EPYC), summing to 47 s.", "Its runs, timed or not, include those on the perfect crystal, and any on an element, but not those behind its hull of competing phases."]}}